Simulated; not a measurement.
{"formula": "CaLa2S2F4", "space_group": "I4/mmm", "property": "band gap", "method": {"name": "HSE06, without phonons or spin–orbit coupling, but for the values that name the coupling", "program": "dft", "known_error": "In our tests on 150 semiconductors to which it gave 1 to 4 eV, HSE06 missed the measured gap by 0.3 eV on average, and was up to about 1 eV too narrow in ionic ones."}, "notes": ["In our tests on 16 gaps under 4 eV, HSE06 with the coupling was 0.2 eV narrower than measured on average, and it can be 1 eV narrower in an ionic crystal.", "Coordinates of k are in the reciprocal axes of the conventional cell."], "values": {"band_gap_eV": 2.66, "gap_type": "direct", "valence_top_at": "zone-boundary point k = (0, 0, 1)", "conduction_bottom_at": "zone-boundary point k = (0, 0, 1)", "least_direct_gap_eV": 2.66, "band_gap_with_spin_orbit_eV": 2.61}, "structure": {"cell": {"a": 3.995, "c": 19.458}, "sites": [["Ca", "2a", 0, 0, 0], ["La", "4e", 0, 0, 0.3482], ["S", "4e", 0, 0, 0.1956], ["F", "8g", 0, 0.5, 0.0675]], "relaxed_in": "r²SCAN", "starting_structure": "a calculated one, made by putting other elements into a structure from the Materials Project or the Crystallography Open Database and relaxing it with the learned potential PET-OMat"}, "ground_state": {"method": "r²SCAN", "program": "dft", "energy_above_hull_meV_per_atom": 5, "band_gap_eV": 2.15, "magnetic_order": "none"}, "notes_on_the_results": {"notes": ["The gap with spin–orbit coupling is HSE06's, less the 0.05 eV that the coupling takes from the gap in r²SCAN on this structure."]}, "run_times": {"this_property": ["HSE06 single point with band energies (9 atoms, 64 k-points, bands at 1 k-point): 21 s on 16 vCPUs (AMD EPYC).", "r²SCAN+SOC single point with band energies (9 atoms, 64 k-points, with a search for the band edges over many further k-points): 10 s on 16 vCPUs (AMD EPYC).", "Together these used 8.3 vCPU-minutes.", "Of these, the runs added for a study of the band edges with spin–orbit coupling (methods run: r²SCAN+SOC) used 2.7 vCPU-minutes.", "A calculation may also rest on runs that weren't added for it."]}}